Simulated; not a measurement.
{"case": "Te in place of Ge or Si at the interface of Si on Si₀.₇₅Ge₀.₂₅(001)", "method": "The results below are calculated by density functional theory, and not measured. Each follows the name of its functional. The learned potential PET-MAD relaxed 184 starting structures. From its lowest, undistorted sites and displacements of the best, r²SCAN in our DFT code (PAW, 500 eV, Gaussian smearing of 0.1 eV) relaxed 28 to 0.02 eV/Å on a shifted 3×3 k-mesh, and gave the listed sites' values on 7×7. The cell keeps the clean superlattice's size. HSE06, also in our DFT code, ran on the whole cell at r²SCAN's structures. Its value is its difference from r²SCAN on 3×3, added to r²SCAN's. Taking that on 2×2 instead moves the energies and shifts that are given by up to 0.01 eV. Band edges are the bulk crystal's in the same functional, placed in the cell by the potential at its atoms. For the lower density, only each region's lowest site, and any undistorted rival of a distorted one, were relaxed again by r²SCAN in a wider cell, with spin where they had it and values on 4×4. The meshes leave a change of under about 0.03 eV between the densities unresolved. A site has spin only where a moment is given. Nothing has spin–orbit coupling.", "check_against_measurements": "Eight partition energies, of B, P and As between Si or Ge and SiGe and of Be and Zn at junctions on GaAs and InP, were compared with values worked out from measured concentrations, after scaling to the measured alloy where that differed. r²SCAN had the preferred side right in all eight and missed them by 0.05 eV (root mean square), and HSE06 by 0.07 eV, against 0.12 eV for guessing no preference. Arsenic was tested only against Ge, and the values on Si are means over two ordered alloys, of which that with 25% Ge gave P no preference. No measurement tested the segregation energies to the interface itself, the shifts, the offsets, any interstitial, any other dopant or host, or any other sort of junction.", "numerical_checks": "In 13 cases at such junctions, r²SCAN single points in VASP came within 0.02 eV of our DFT code's for one segregation energy each and any shift, and a finer k-mesh moved those by up to 0.02 eV. A longer search found no lower site for that energy. In eight more, with Li, Na, Cu, Br, Tl, Pb, Sc and Cd, r²SCAN in VASP came within 0.03 eV.", "limits": "This is one ordered interface at 0 K, with one dopant atom in each cell. It has no steps, dislocations, vacancies, clusters or second phases, which can dominate a real sample, and nothing tests whether so much of the dopant would dissolve.", "interface": "Calculated figures here are r²SCAN's, unless another method is named. The cell is a coherent (001) superlattice of 27 Å of Si₀.₇₅Ge₀.₂₅ and 27 Å of Si, in the diamond structure, at r²SCAN's lattice constant of Si₀.₇₅Ge₀.₂₅ (a = 5.495 Å). The Si is stretched by 0.9% in the plane. The Si₀.₇₅Ge₀.₂₅ is an ordered stand-in for the random alloy, in which every atom has one Ge and three Si neighbours. Its planes come in pairs, alternately of pure Si and half Ge, and it ends at both faces in one plane of pure Si. The atoms and the period were relaxed in r²SCAN from the ideal lattice's sites. No intermixed or stepped interface was tried, and there are no dislocations.", "definitions": "The segregation energy is that of the cell with Te on the lowest site found at the interface, less that with it on the lowest found in one side's interior, both in place of Ge or Si. It is negative where the dopant prefers the interface, which reaches from about 3.7 Å under the boundary to 2.7 Å over it. The boundary is the height at which Si₀.₇₅Ge₀.₂₅, below, meets Si. The energies in sites count from that lowest site at the interface. Every cell is neutral and has one dopant, so in an interior too the dopants form a sheet. Its carriers can pass to the other side, 1 to 2 nm away, so that reference isn't a bulk crystal's at a set Fermi level. The shift is the rise that the dopant gives to the bands of Si against those of Si₀.₇₅Ge₀.₂₅, from the electrostatic potential at each side's deep atoms, followed along its slope to the boundary. Only one of the cell's two interfaces is doped. An offset is the edge of Si less that of Si₀.₇₅Ge₀.₂₅. Te was also tried as an interstitial, with DFT only where the potential put that near the lowest. Sites that replace different atoms are compared at the chemical potentials that the crystals Si₃Ge and Si set.", "warnings": ["The alloy is one ordered arrangement. In r²SCAN two such alloys on Si departed from a steady trend with Ge by about 0.1 eV in the conduction offset and 0.06 eV in donors' energies, so smaller values needn't have a random alloy's sign.", "Some of these results are doubtful; see the notes after them."], "dopant_density_in_1e14_per_cm2": 1.66, "segregation_energy_eV": {"from the interior of Si₀.₇₅Ge₀.₂₅": {"r2SCAN": -0.08, "HSE06": -0.07}, "from the interior of Si": {"r2SCAN": -0.01, "HSE06": -0.01}}, "band_offset_shift_eV": {"r2SCAN": null, "HSE06": null}, "lowest_site_at_the_interface": {"relaxed_in": "r2SCAN", "place": "the second atomic layer of Si", "sort": "in place of Si", "height_over_the_boundary_A": 2.0, "neighbours": "2 Si at 2.54 Å", "replaces_atom": 87, "an_atom_beside_it_bonds_to_one_beside_its_copy_in_the_next_cell": true, "largest_move_of_another_atom_A": 0.8}, "partition_energy_eV": {"inside Si less inside Si₀.₇₅Ge₀.₂₅": {"r2SCAN": -0.07, "HSE06": -0.06}}, "band_offsets_eV": {"r2SCAN": {"clean": {"valence": -0.06, "conduction": -0.06}}, "HSE06": {"clean": {"valence": -0.09, "conduction": -0.06}}}, "at_a_lower_density_in_r2SCAN": {"dopant_density_in_1e14_per_cm2": 0.83, "segregation_energy_eV": {"from the interior of Si₀.₇₅Ge₀.₂₅": 0.01, "from the interior of Si": -0.04}, "band_offset_shift_eV": null, "neighbours_at_the_interface": "3 Si at 2.67 Å and 1 Ge at 2.75 Å"}, "sites": [{"relaxed_in": "r2SCAN", "place": "the interior of Si₀.₇₅Ge₀.₂₅", "sort": "in place of Si", "height_over_the_boundary_A": -15.9, "neighbours": "1 Si at 2.52 Å and 1 Ge at 2.61 Å", "replaces_atom": 33, "an_atom_beside_it_bonds_to_one_beside_its_copy_in_the_next_cell": true, "largest_move_of_another_atom_A": 0.8, "counts_as_the_interface": false, "energy_eV": {"r2SCAN": 0.08, "HSE06": 0.07}}, {"relaxed_in": "r2SCAN", "place": "the interior of Si₀.₇₅Ge₀.₂₅", "sort": "in place of Ge", "height_over_the_boundary_A": -14.6, "neighbours": "3 Si at 2.62 to 2.77 Å and 1 Ge at 2.70 Å", "replaces_atom": 37, "counts_as_the_interface": false, "energy_eV": {"r2SCAN": 0.17}}, {"relaxed_in": "r2SCAN", "place": "the sixth atomic layer of Si₀.₇₅Ge₀.₂₅", "sort": "in place of Si", "height_over_the_boundary_A": -7.5, "neighbours": "1 Si at 2.52 Å and 1 Ge at 2.60 Å", "replaces_atom": 59, "an_atom_beside_it_bonds_to_one_beside_its_copy_in_the_next_cell": true, "largest_move_of_another_atom_A": 0.8, "counts_as_the_interface": false, "energy_eV": {"r2SCAN": 0.05}}, {"relaxed_in": "r2SCAN", "place": "the third atomic layer of Si₀.₇₅Ge₀.₂₅", "sort": "in place of Si", "height_over_the_boundary_A": -3.5, "neighbours": "1 Si at 2.52 Å and 1 Ge at 2.60 Å", "replaces_atom": 71, "an_atom_beside_it_bonds_to_one_beside_its_copy_in_the_next_cell": true, "largest_move_of_another_atom_A": 0.8, "counts_as_the_interface": true, "energy_eV": {"r2SCAN": 0.04}, "band_offset_shift_eV": {"r2SCAN": null}}, {"relaxed_in": "r2SCAN", "place": "the second atomic layer of Si₀.₇₅Ge₀.₂₅", "sort": "in place of Si", "height_over_the_boundary_A": -2.0, "neighbours": "2 Si at 2.53 Å", "replaces_atom": 75, "an_atom_beside_it_bonds_to_one_beside_its_copy_in_the_next_cell": true, "largest_move_of_another_atom_A": 0.8, "counts_as_the_interface": true, "energy_eV": {"r2SCAN": 0.01, "HSE06": 0.0}, "band_offset_shift_eV": {"r2SCAN": null, "HSE06": null}}, {"relaxed_in": "r2SCAN", "place": "the second atomic layer of Si₀.₇₅Ge₀.₂₅", "sort": "in place of Ge", "height_over_the_boundary_A": -2.0, "neighbours": "1 Si at 2.53 Å and 1 Ge at 2.61 Å", "replaces_atom": 73, "an_atom_beside_it_bonds_to_one_beside_its_copy_in_the_next_cell": true, "largest_move_of_another_atom_A": 0.8, "counts_as_the_interface": true, "energy_eV": {"r2SCAN": 0.02}, "band_offset_shift_eV": {"r2SCAN": null}}, {"relaxed_in": "r2SCAN", "place": "the second atomic layer of Si₀.₇₅Ge₀.₂₅", "sort": "in place of Ge", "height_over_the_boundary_A": -1.9, "neighbours": "3 Si at 2.61 to 2.81 Å and 1 Ge at 2.70 Å", "replaces_atom": 73, "counts_as_the_interface": true, "energy_eV": {"r2SCAN": 0.17}, "band_offset_shift_eV": {"r2SCAN": null}}, {"relaxed_in": "r2SCAN", "place": "the first atomic layer of Si₀.₇₅Ge₀.₂₅", "sort": "in place of Si", "height_over_the_boundary_A": -0.6, "neighbours": "1 Si at 2.52 Å and 1 Ge at 2.61 Å", "replaces_atom": 77, "an_atom_beside_it_bonds_to_one_beside_its_copy_in_the_next_cell": true, "largest_move_of_another_atom_A": 0.8, "counts_as_the_interface": true, "energy_eV": {"r2SCAN": 0.05}, "band_offset_shift_eV": {"r2SCAN": null}}, {"relaxed_in": "r2SCAN", "place": "the first atomic layer of Si", "sort": "in place of Si", "height_over_the_boundary_A": 0.6, "neighbours": "2 Si at 2.54 Å", "replaces_atom": 81, "an_atom_beside_it_bonds_to_one_beside_its_copy_in_the_next_cell": true, "largest_move_of_another_atom_A": 0.8, "counts_as_the_interface": true, "energy_eV": {"r2SCAN": 0.04}, "band_offset_shift_eV": {"r2SCAN": null}}, {"relaxed_in": "r2SCAN", "place": "the second atomic layer of Si", "sort": "in place of Si", "height_over_the_boundary_A": 2.0, "neighbours": "2 Si at 2.54 Å", "replaces_atom": 87, "an_atom_beside_it_bonds_to_one_beside_its_copy_in_the_next_cell": true, "largest_move_of_another_atom_A": 0.8, "counts_as_the_interface": true, "energy_eV": {"r2SCAN": 0.0, "HSE06": 0.0}, "band_offset_shift_eV": {"r2SCAN": null, "HSE06": null}}, {"relaxed_in": "r2SCAN", "place": "the interior of Si", "sort": "in place of Si", "height_over_the_boundary_A": 12.8, "neighbours": "2 Si at 2.54 Å", "replaces_atom": 117, "an_atom_beside_it_bonds_to_one_beside_its_copy_in_the_next_cell": true, "largest_move_of_another_atom_A": 0.8, "counts_as_the_interface": false, "energy_eV": {"r2SCAN": 0.01, "HSE06": 0.01}}], "change_in_an_electrons_potential_energy": {"about": "In r²SCAN, with the dopant on that lowest site: the median over the other atoms in slices of 4 Å, against the deep atoms of Si₀.₇₅Ge₀.₂₅.", "height_over_the_boundary_A": [-25, -22, -19, -14, -10, -6, -2, 2, 6, 10, 14, 18, 22, 26], "eV": [0.06, 0.05, 0.03, 0.0, -0.02, -0.04, -0.08, -0.06, 0.1, 0.17, 0.14, 0.12, 0.1, 0.08]}, "why_null": ["For r²SCAN's shift, HSE06's shift and a shift in sites: a site's form may exist only in a dense sheet, and no wider cell bore it out.", "For the lower density's shift and a shift in sites: the doped cell has a partly filled band or bent bands, so that the shift depends on where it's read."], "structures": {"about": "Cartesian positions in Å, both relaxed in r²SCAN. The doped one has the lowest site at the interface, and began from PET-MAD's relaxed structure. Atoms count from 1.", "cell": [[7.7711, 0.0, 0.0], [0.0, 7.7711, 0.0], [0.0, 0.0, 54.504]], "boundary_z": 27.49, "clean": ["Si 3.889 1.916 0.688", "Si 0.004 5.802 0.689", "Si 3.889 5.855 0.688", "Si 0.003 1.969 0.688", "Ge -0.028 0.000 2.053", "Ge 3.858 3.886 2.053", "Si 3.914 0.000 2.068", "Si 0.029 3.886 2.067", "Ge 1.962 0.000 3.456", "Ge 5.848 3.885 3.457", "Si 5.813 0.000 3.469", "Si 1.928 3.885 3.469", "Si 1.944 1.959 4.836", "Si 5.830 5.844 4.836", "Si 1.944 5.811 4.836", "Si 5.830 1.926 4.836", "Si 3.887 1.922 6.182", "Si 0.001 5.807 6.182", "Si 3.887 5.848 6.182", "Si 0.001 1.963 6.182", "Ge -0.022 -0.001 7.554", "Ge 3.863 3.885 7.553", "Si 3.906 0.000 7.556", "Si 0.021 3.885 7.557", "Ge 1.964 0.000 8.957", "Ge 5.849 3.885 8.956", "Si 5.809 -0.001 8.958", "Si 1.924 3.885 8.958", "Si 1.942 1.961 10.330", "Si 5.828 5.847 10.330", "Si 1.942 5.809 10.330", "Si 5.828 1.923 10.330", "Si 3.885 1.923 11.676", "Si -0.001 5.808 11.676", "Si 3.885 5.848 11.676", "Si -0.001 1.962 11.676", "Ge -0.023 -0.001 13.049", "Ge 3.862 3.885 13.049", "Si 3.903 0.000 13.050", "Si 0.018 3.885 13.050", "Ge 1.962 0.001 14.452", "Ge 5.848 3.886 14.452", "Si 5.807 0.000 14.451", "Si 1.921 3.886 14.451", "Si 1.941 1.963 15.825", "Si 5.825 5.848 15.825", "Si 1.940 5.809 15.825", "Si 5.826 1.924 15.824", "Si 3.883 1.924 17.171", "Si -0.003 5.810 17.170", "Si 3.883 5.848 17.171", "Si -0.003 1.963 17.170", "Ge -0.023 0.000 18.544", "Ge 3.862 3.886 18.544", "Si 3.902 0.001 18.543", "Si 0.016 3.886 18.543", "Ge 1.963 0.001 19.948", "Ge 5.847 3.886 19.947", "Si 5.805 0.001 19.944", "Si 1.919 3.886 19.944", "Si 1.940 1.965 21.319", "Si 5.826 5.849 21.319", "Si 1.940 5.808 21.319", "Si 5.825 1.923 21.319", "Si 3.882 1.927 22.665", "Si -0.003 5.813 22.665", "Si 3.882 5.846 22.665", "Si -0.003 1.960 22.665", "Ge -0.020 0.001 24.044", "Ge 3.865 3.887 24.044", "Si 3.900 0.001 24.032", "Si 0.014 3.886 24.032", "Ge 1.969 0.000 25.447", "Ge 5.855 3.885 25.448", "Si 5.799 0.000 25.433", "Si 1.913 3.886 25.433", "Si 1.939 1.969 26.813", "Si 5.825 5.856 26.812", "Si 1.939 5.802 26.813", "Si 5.825 1.916 26.813", "Si 3.882 1.950 28.161", "Si -0.003 5.835 28.162", "Si 3.882 5.821 28.161", "Si -0.003 1.936 28.161", "Si 0.005 0.000 29.520", "Si 3.891 3.885 29.520", "Si 3.876 0.000 29.507", "Si -0.009 3.886 29.508", "Si 1.943 0.000 30.871", "Si 5.829 3.885 30.871", "Si 5.824 0.000 30.859", "Si 1.938 3.885 30.859", "Si 1.941 1.946 32.217", "Si 5.827 5.831 32.217", "Si 1.941 5.825 32.217", "Si 5.827 1.940 32.217", "Si 3.884 1.944 33.569", "Si -0.001 5.829 33.568", "Si 3.884 5.827 33.568", "Si -0.002 1.942 33.569", "Si 0.000 0.000 34.921", "Si 3.885 3.886 34.921", "Si 3.883 0.000 34.919", "Si -0.002 3.886 34.919", "Si 1.942 0.000 36.273", "Si 5.828 3.885 36.273", "Si 5.827 0.000 36.271", "Si 1.941 3.885 36.271", "Si 1.942 1.943 37.624", "Si 5.827 5.829 37.623", "Si 1.942 5.828 37.623", "Si 5.827 1.942 37.623", "Si 3.885 1.943 38.975", "Si -0.001 5.828 38.975", "Si 3.885 5.828 38.975", "Si -0.001 1.943 38.975", "Si 0.000 0.000 40.326", "Si 3.885 3.885 40.327", "Si 3.885 0.000 40.327", "Si -0.001 3.886 40.327", "Si 1.942 0.000 41.678", "Si 5.828 3.886 41.678", "Si 5.828 0.000 41.678", "Si 1.943 3.886 41.678", "Si 1.943 1.943 43.030", "Si 5.828 5.828 43.030", "Si 1.943 5.829 43.030", "Si 5.828 1.943 43.030", "Si 3.886 1.943 44.381", "Si 0.000 5.828 44.381", "Si 3.886 5.829 44.381", "Si 0.000 1.943 44.382", "Si 0.000 0.000 45.732", "Si 3.886 3.886 45.732", "Si 3.886 0.000 45.734", "Si 0.001 3.886 45.734", "Si 1.942 0.001 47.084", "Si 5.828 3.886 47.084", "Si 5.830 0.001 47.085", "Si 1.945 3.886 47.086", "Si 1.944 1.942 48.437", "Si 5.829 5.828 48.436", "Si 1.944 5.830 48.436", "Si 5.829 1.944 48.436", "Si 3.887 1.941 49.788", "Si 0.001 5.826 49.788", "Si 3.887 5.831 49.788", "Si 0.001 1.946 49.788", "Si -0.001 0.001 51.133", "Si 3.885 3.886 51.133", "Si 3.890 0.000 51.146", "Si 0.004 3.886 51.146", "Si 1.938 0.000 52.485", "Si 5.823 3.886 52.485", "Si 5.837 0.000 52.498", "Si 1.952 3.886 52.497", "Si 1.946 1.936 53.843", "Si 5.832 5.821 53.844", "Si 1.946 5.836 53.843", "Si 5.831 1.950 53.844"], "doped": ["Si 3.886 1.917 0.693", "Si 0.000 5.802 0.693", "Si 3.885 5.856 0.693", "Si 0.000 1.971 0.693", "Ge -0.031 0.001 2.053", "Ge 3.855 3.887 2.053", "Si 3.911 0.001 2.067", "Si 0.026 3.887 2.068", "Ge 1.959 0.001 3.451", "Ge 5.845 3.887 3.451", "Si 5.810 0.001 3.464", "Si 1.925 3.887 3.464", "Si 1.942 1.960 4.825", "Si 5.827 5.846 4.825", "Si 1.942 5.813 4.825", "Si 5.827 1.928 4.825", "Si 3.885 1.924 6.166", "Si -0.001 5.809 6.166", "Si 3.885 5.850 6.166", "Si -0.001 1.965 6.166", "Ge -0.024 0.002 7.532", "Ge 3.862 3.887 7.532", "Si 3.905 0.002 7.535", "Si 0.020 3.887 7.536", "Ge 1.962 0.002 8.930", "Ge 5.848 3.888 8.931", "Si 5.808 0.002 8.931", "Si 1.923 3.888 8.932", "Si 1.942 1.963 10.299", "Si 5.827 5.850 10.299", "Si 1.942 5.812 10.299", "Si 5.827 1.926 10.299", "Si 3.885 1.925 11.640", "Si -0.001 5.812 11.640", "Si 3.885 5.851 11.640", "Si -0.001 1.964 11.640", "Ge -0.022 0.003 13.008", "Ge 3.863 3.888 13.006", "Si 3.904 0.003 13.010", "Si 0.019 3.888 13.007", "Ge 1.963 0.003 14.407", "Ge 5.849 3.889 14.403", "Si 5.808 0.003 14.406", "Si 1.922 3.889 14.403", "Si 1.942 1.967 15.773", "Si 5.828 5.849 15.773", "Si 1.942 5.810 15.773", "Si 5.828 1.928 15.773", "Si 3.885 1.930 17.113", "Si -0.001 5.810 17.114", "Si 3.885 5.848 17.113", "Si -0.001 1.967 17.114", "Ge -0.022 0.003 18.477", "Ge 3.864 3.889 18.487", "Si 3.904 0.003 18.475", "Si 0.018 3.889 18.486", "Ge 1.965 0.003 19.872", "Ge 5.850 3.889 19.887", "Si 5.806 0.004 19.870", "Si 1.921 3.889 19.884", "Si 1.942 1.959 21.246", "Si 5.826 5.860 21.247", "Si 1.942 5.819 21.246", "Si 5.826 1.918 21.247", "Si 3.884 1.921 22.589", "Si -0.001 5.827 22.586", "Si 3.884 5.858 22.589", "Si -0.001 1.952 22.586", "Ge -0.018 0.004 23.983", "Ge 3.867 3.889 23.944", "Si 3.902 0.004 23.969", "Si 0.017 3.889 23.924", "Ge 1.973 0.004 25.389", "Ge 5.862 3.889 25.330", "Si 5.800 0.004 25.374", "Si 1.912 3.889 25.316", "Si 1.922 2.001 26.719", "Si 5.843 5.832 26.721", "Si 1.923 5.778 26.720", "Si 5.843 1.946 26.721", "Si 3.884 2.054 28.020", "Si -0.002 5.800 28.089", "Si 3.884 5.725 28.020", "Si -0.002 1.978 28.089", "Si 0.016 0.004 29.338", "Si 3.891 3.889 29.523", "Te 3.877 0.004 29.524", "Si -0.008 3.889 29.494", "Si 1.213 0.003 31.310", "Si 5.841 3.889 30.878", "Si 6.556 0.003 31.297", "Si 1.928 3.889 30.866", "Si 1.893 2.008 32.307", "Si 5.876 5.775 32.308", "Si 1.893 5.770 32.307", "Si 5.875 2.002 32.307", "Si 3.884 1.943 33.593", "Si -0.001 5.746 33.717", "Si 3.884 5.834 33.593", "Si -0.001 2.031 33.717", "Si -0.002 0.003 34.964", "Si 3.884 3.888 34.960", "Si 3.882 0.003 34.957", "Si -0.003 3.888 35.131", "Si 1.941 0.002 36.321", "Si 5.787 3.888 36.378", "Si 5.824 0.002 36.319", "Si 1.979 3.887 36.378", "Si 1.957 1.931 37.695", "Si 5.808 5.844 37.694", "Si 1.957 5.843 37.695", "Si 5.808 1.931 37.694", "Si 3.883 1.927 39.057", "Si -0.003 5.833 39.025", "Si 3.883 5.847 39.057", "Si -0.003 1.941 39.025", "Si -0.003 0.002 40.380", "Si 3.883 3.887 40.383", "Si 3.883 0.001 40.414", "Si -0.003 3.887 40.372", "Si 1.932 0.001 41.740", "Si 5.828 3.887 41.727", "Si 5.834 0.001 41.741", "Si 1.938 3.887 41.727", "Si 1.937 1.947 43.080", "Si 5.830 5.826 43.080", "Si 1.937 5.826 43.080", "Si 5.830 1.947 43.080", "Si 3.883 1.945 44.423", "Si -0.002 5.826 44.430", "Si 3.883 5.828 44.423", "Si -0.002 1.947 44.431", "Si -0.002 0.001 45.772", "Si 3.883 3.886 45.771", "Si 3.884 0.001 45.770", "Si -0.002 3.886 45.780", "Si 1.941 0.001 47.118", "Si 5.824 3.886 47.121", "Si 5.827 0.001 47.119", "Si 1.943 3.886 47.122", "Si 1.942 1.942 48.467", "Si 5.826 5.828 48.467", "Si 1.942 5.831 48.467", "Si 5.826 1.944 48.467", "Si 3.884 1.940 49.814", "Si -0.002 5.827 49.812", "Si 3.884 5.832 49.814", "Si -0.002 1.946 49.812", "Si -0.004 0.001 51.153", "Si 3.881 3.886 51.153", "Si 3.887 0.001 51.167", "Si 0.001 3.886 51.165", "Si 1.934 0.001 52.500", "Si 5.820 3.886 52.500", "Si 5.834 0.001 52.513", "Si 1.948 3.886 52.512", "Si 1.942 1.937 53.853", "Si 5.828 5.822 53.853", "Si 1.942 5.836 53.853", "Si 5.828 1.951 53.853"]}, "notes_on_the_results": {"warnings": ["At the interface, the lowest site is a distorted one only at the higher density, and the lower density's values take an undistorted one.", "Inside Si₀.₇₅Ge₀.₂₅, the lowest site is a distorted one only at the higher density, and the lower density's values take an undistorted one.", "On one or more of the main sites, an atom beside Te bonds to one beside its copy in the next cell. A lone dopant may not be able to take that form, so any values at the lower density are the better guide."]}, "run_times": ["r²SCAN relaxation in our DFT code, 44 runs (160 to 320 atoms): 93 to 625 s each on 16 vCPUs (AMD EPYC, Intel Xeon).", "search of the dopant's sites with the learned potential PET-MAD (160 atoms): 290 s on 16 vCPUs (Intel Xeon).", "r²SCAN single point in our DFT code, 35 runs (2 to 160 atoms): 8 to 404 s each on 16 vCPUs (AMD EPYC).", "HSE06 single point in our DFT code, 5 runs (160 atoms): 128 to 176 s each on 32 vCPUs (AMD EPYC).", "HSE06 single point in our DFT code, 5 runs (160 atoms): 114 to 132 s each on 16 vCPUs (AMD EPYC).", "r²SCAN single point in our DFT code, 6 runs (320 atoms): 146 to 407 s each on 32 vCPUs (AMD EPYC).", "r²SCAN band edges of a bulk crystal in our DFT code, 4 runs (2 to 8 atoms): 5 to 10 s each on 16 vCPUs (AMD EPYC).", "HSE06 band edges of a bulk crystal in our DFT code, 2 runs (2 to 8 atoms): 11 to 12 s each on 16 vCPUs (AMD EPYC)."]}